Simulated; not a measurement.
{"formula": "Cs2RuCl4F2", "space_group": "I4/mmm", "property": "Bader charges", "method": {"name": "r²SCAN+rVV10, with Bader's analysis of the density", "program": "our DFT code", "known_error": "In our tests on over 100 crystals, our DFT code's and VASP's mean charges of an element differed by 0.01 e in the median, and by about 0.3 e at most, in perchlorates, where our DFT code's match a calculation with all the electrons."}, "notes": ["A Bader charge is not an oxidation state: in a salt it's usually smaller, and in an alloy it also counts how the atoms share the space.", "Our own script averages the atoms' charges, and gives any maximum of the density on a bond between two like atoms of a non-metal or metalloid to those atoms.", "The remaining notes are on the crystal's structure and ground state.", "Without a U, the gap in r²SCAN+rVV10 of a compound with moments on an open d shell can be several times too narrow.", "r²SCAN+rVV10 can choose the wrong magnetic order, or give one to a crystal that really has none."], "caution": "The crystal's structure or ground state is in some doubt; see the notes after the results.", "structure": {"cell": {"a": 6.977, "c": 10.029}, "sites": [["Cs", "4d", 0, 0.5, 0.25], ["Ru", "2a", 0, 0, 0], ["Cl", "8h", 0.2383, 0.2383, 0], ["F", "4e", 0, 0, 0.1889]], "relaxed_in": "r²SCAN+rVV10", "starting_structure": "a calculated one, made by putting other elements into a structure from the Materials Project or the Crystallography Open Database and relaxing it with the learned potential PET-OMat"}, "values": {"mean_charges_e": {"Cs": 0.89, "Ru": 1.71, "Cl": -0.56, "F": -0.64}, "mean_basin_volumes_Å3": {"Cs": 36.4, "Ru": 11.7, "Cl": 30.0, "F": 17.6}}, "ground_state": {"method": "r²SCAN+rVV10", "program": "our DFT code", "energy_above_hull_meV_per_atom": 14, "magnetic_order": "antiferromagnetic", "kind_of_order_is_decided_in_this_method": false}, "notes_on_the_results": {"notes": ["The remaining notes are on the crystal's structure and ground state.", "The magnetic order is undecided, since the lowest states are too close to rank with confidence.", "The gap depends on the order: in r²SCAN+rVV10 and on the same k-points, another state, with a net moment of 2.0 μB per formula unit, has a gap that is 0.16 eV narrower.", "The ground state leaves out spin–orbit coupling, which is strong on Ru, and can change or remove the moments, and with them the order and any gap."]}, "run_times": {"this_property": ["Our DFT code, r²SCAN+rVV10 single point with Bader charges (18 atoms, 108 k-points, spin-polarised): 38 s on 16 vCPUs (Intel Xeon)."]}}